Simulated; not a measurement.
{"formula": "Mg4TeSe2S", "space_group": "P-4m2", "property": "point defect", "of": {"defect": "S vacancy"}, "method": {"name": "DD-RSH-CAM supercell at one k-point, with the atoms held where r²SCAN+rVV10 left them after a search in PBEsol, and corrected for its size", "program": "VASP 6.6.1, with our DFT code for the band gap and the permittivities, and pydefect 0.10.1 for the correction", "known_error": "Seven anion vacancies' levels were 0.2 eV from measured ones on average."}, "notes": ["Charges from +2 to −2 were calculated, in a supercell of 48 atoms whose images lie 9.5 Å apart. There, at one mean-value k-point, away from Γ, VASP relaxed 13 defect structures with PBEsol, and then, with r²SCAN+rVV10, the best at each charge that the defect held. A relaxation stops, often at its first step in the second functional, once it is predicted to gain under 4 meV more in the first or 8 meV in the second, and that gain is counted. One that runs out of steps may have up to 50 meV left. The size correction (after Kumagai and Oba) uses a static permittivity of 6.8 to 6.9 by axis.", "The remaining notes are on the crystal's structure and ground state.", "The gap in r²SCAN+rVV10 is typically 20 to 30% too narrow, by our tests."], "structure": {"cell": {"a": 4.259, "c": 11.794}, "sites": [["Mg", "2g", 0, 0.5, 0.1467], ["Mg", "2g", 0, 0.5, 0.6077], ["Te", "1a", 0, 0, 0], ["Se", "2f", 0.5, 0.5, 0.2702], ["S", "1d", 0, 0, 0.5]], "relaxed_in": "r²SCAN+rVV10", "starting_structure": "a calculated one, made by putting other elements into a structure from the Materials Project or the Crystallography Open Database and relaxing it with the learned potential PET-OMat"}, "values": {"host_band_gap_eV": 3.64, "stable_charges": [2, 0, -1], "further_charges_may_be_stable": true, "transition_levels": [{"charges": "+2/0", "above_valence_band_eV": 1.8, "below_conduction_band_eV": 1.84}, {"charges": "0/-1", "above_valence_band_eV": 3.45, "below_conduction_band_eV": 0.19}]}, "ground_state": {"method": "r²SCAN+rVV10", "program": "our DFT code", "energy_above_hull_meV_per_atom": 48, "magnetic_order": "none"}, "notes_on_the_results": {"notes": ["VASP then ran DD-RSH-CAM on five of the defect's structures and on the perfect cell, with the atoms held. Those are the states that were stable in r²SCAN or might become so, and the hybrid hasn't tested any other charge. The valence-band top is the perfect cell's highest level, moved by r²SCAN's step from its k-point to the true top, and the gap of 3.6 eV is DD-RSH-CAM's by our DFT code. These values leave out spin–orbit coupling, which narrows the ground state's gap by 0.05 eV. DD-RSH-CAM's share of exact exchange falls from 100% at short range to 23% at long range, which is the inverse of the crystal's electronic permittivity, and is half way between at 0.4 Å.", "As the Fermi level rises through the gap, the defect's charge goes from +2 to 0, then −1. (+2/0) lies 1.80 eV above the valence-band top and 1.84 eV below the conduction-band bottom. It takes more than one electron at once, but there the charge +1 lies 0.03 eV higher, so near that a negative U isn't shown. (0/−1) lies 3.45 eV above the valence-band top and 0.19 eV below the conduction-band bottom.", "Counting from the valence-band top, the study from r²SCAN+rVV10's energies, in HSE06's gap of 2.9 eV, has (+2/+1) at 1.12 eV; (+1/0) at 1.20 eV. That puts (+2/+1) 1.74 eV and (+1/0) 1.66 eV below HSE06's conduction-band bottom.", "At a charge of +2, its 4 nearest Mg (at first 2.48 Å away) move about 0.7 Å outwards. At a charge of 0, its 4 nearest Mg (at first 2.48 Å away) move about 0.2 Å inwards. At a charge of −1, with one unpaired electron and 76% of the atoms' spin on four Mg and four Se, its 4 nearest Mg (at first 2.48 Å away) move about 0.3 Å inwards."]}, "run_times": {"this_property": ["Our DFT code, r²SCAN DFPT permittivity and Born charges with their ground state (8 atoms, 100 k-points, further k-points of its own for the field's response): 27 s on 16 vCPUs (AMD EPYC).", "Our DFT code, RPA@r²SCAN dielectric matrix at one q-point with its ground state (8 atoms, 4 k-points, 893 empty bands, 150 eV screening cutoff): 17 s on 16 vCPUs (Intel Xeon).", "Our DFT code, DD-RSH-CAM single point (8 atoms, 50 k-points): 39 s on 16 vCPUs (Intel Xeon).", "Our DFT code, DD-RSH-CAM's screened stand-in single point with band energies (8 atoms, 50 k-points, bands at 3 k-points): 67 s on 16 vCPUs (Intel Xeon).", "Our DFT code, r²SCAN single point, 2 runs (8 atoms): 8 s (50 k-points) and 14 s (196 k-points) on 4 vCPUs (AMD EPYC).", "Our DFT code, r²SCAN single point with band energies, 2 runs (8 atoms, 50 k-points): 8 s (bands at 11 k-points) and 14 s (bands at 41 k-points) on 4 vCPUs (AMD EPYC).", "Our DFT code, HSE06 single point with band energies (8 atoms, 50 k-points, bands at 3 k-points): 52 s on 16 vCPUs (AMD EPYC).", "Our DFT code, r²SCAN single point with band energies (8 atoms, 147 k-points, bands at 4 k-points): 11 s on 4 vCPUs (AMD EPYC).", "Our DFT code, r²SCAN DFPT Γ-point phonons, permittivity and Born charges with their ground state (8 atoms, 100 k-points, further k-points of its own for the field's response): 35 s on 16 vCPUs (AMD EPYC).", "pydefect, finite-size charge corrections, 18 runs: 2 to 5 s each on 4 vCPUs, summing to 47 s.", "Its runs, timed or not, include those on the perfect crystal, and the semilocal search for the defect's structures."]}}